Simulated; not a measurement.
{"formula": "La8CoRh3", "space_group": "R-3m", "property": "a calculation that gave no result", "of": {"calculation": "magnetocrystalline anisotropy", "settings": {"functional": "r2SCAN", "self-consistent": false}}, "method": {"name": "magnetocrystalline anisotropy, for the crystal as relaxed in r²SCAN", "program": "dft"}, "notes": ["The remaining notes are on the crystal's structure and ground state.", "r²SCAN puts the magnetic metals Cr, Fe and Co too low in energy beside many of their compounds, so one that has been made can seem unstable, most of all where that element is among its competing phases."], "caution": "The crystal's structure or ground state is in some doubt; see the notes after the results.", "structure": {"cell": {"a": 8.455, "c": 18.366}, "sites": [["La", "6c", 0, 0, 0.2533], ["La", "18h", 0.1618, 0.8382, 0.0801], ["Co", "3a", 0, 0, 0], ["Rh", "9e", 0.5, 0, 0]], "relaxed_in": "r²SCAN", "starting_structure": "a calculated one from the Alexandria database"}, "ground_state": {"method": "r²SCAN", "program": "dft", "energy_above_hull_meV_per_atom": 47, "magnetic_order": "ferromagnetic", "kind_of_order_is_decided_in_this_method": false}, "notes_on_the_results": {"notes": ["The anisotropy is not settled, since the spins' response to spin–orbit coupling could not be solved.", "The remaining notes are on the crystal's structure and ground state.", "The magnetic order is undecided, since the lowest states are too close to rank with confidence. DFT often gives a metal weak moments that the real one lacks, so this one's may not be real."]}, "run_times": {"this_calculation": ["r²SCAN single point with force-theorem magnetic anisotropy, stopped by an error (12 atoms, 98 k-points, spin-polarised): 90 s on 16 vCPUs (AMD EPYC)."]}}